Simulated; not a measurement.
{"formula": "CdGaPS", "space_group": "R3m", "property": "point defect", "of": {"defect": "C on P's site"}, "method": {"name": "r²SCAN supercell at one k-point, searched from several starting structures in PBEsol, corrected for its size, and set against HSE06's band edges", "program": "VASP 6.6.1, with our DFT code for the band edges and the permittivity, and pydefect 0.10.1 for the correction", "known_error": "Twenty-four acceptors' levels were 0.26 eV from measured ones on average, and mostly too deep; formation energies were 0.5 eV off for Schottky and Frenkel pairs, nearly all in halides, and a like calculation of neutral oxygen vacancies was 0.8 eV off."}, "notes": ["Charges from +1 to −1 were calculated, in a supercell of 48 atoms whose images lie 10.6 Å apart. There, at one mean-value k-point, away from Γ, VASP relaxed ten defect structures with PBEsol, and then, with r²SCAN, the best at each charge that the defect held. A relaxation stops, often at its first step in the second functional, once it is predicted to gain under 4 meV more in the first or 8 meV in the second, and that gain is counted. One that runs out of steps may have up to 50 meV left. The size correction (after Kumagai and Oba) uses a static permittivity of 10.5 to 10.6 by axis.", "Only the nearest neighbours are listed, so longer bonds may be left out.", "The remaining notes are on the crystal's structure and ground state.", "The gap in r²SCAN is typically 20 to 30% too narrow, by our tests."], "caution": "Some of these results are doubtful; see the notes after them.", "values": {"host_band_gap_eV": 2.13, "stable_charges": [0, -1], "transition_levels": [{"charges": "0/-1", "above_valence_band_eV": 0.06, "below_conduction_band_eV": 2.07, "kind": "shallow acceptor"}], "formation_energy_with_fermi_level_at_valence_band_top_eV": {"0": 3.1, "-1": 3.16}, "formation_energy_with_fermi_level_in_mid_gap_eV": 2.1, "growth_for_these_energies": {"favours_the_defect": "most", "chemical_potentials_from_elements_at_0_K_eV": {"C": 0.0, "P": -1.05}, "in_equilibrium_with": ["the phases into which the crystal would decompose, in its place", "elemental C", "elemental Ga", "solid GaP from the Materials Project"]}}, "structure": {"cell": {"a": 3.949, "c": 19.997}, "sites": [["Cd", "3a", 0, 0, 0], ["Ga", "3a", 0, 0, 0.4949], ["P", "3a", 0, 0, 0.1261], ["S", "3a", 0, 0, 0.6112]], "relaxed_in": "r²SCAN", "starting_structure": "a calculated one, made by putting other elements into a structure from the Materials Project or the Crystallography Open Database and relaxing it with the learned potential PET-OMat"}, "ground_state": {"method": "r²SCAN", "program": "our DFT code", "energy_above_hull_meV_per_atom": 39, "magnetic_order": "none"}, "notes_on_the_results": {"notes": ["Aligned by the mean electrostatic potential, HSE06's valence-band top lies 0.29 eV below r²SCAN's, and its conduction-band bottom 0.17 eV above r²SCAN's, whose gap is 1.67 eV with the supercell's settings. Unless it is said below, a deep level stays put while those edges move, so its depth changes by that edge's shift.", "The level (0/−1) is shallow: no deeper state of its hole was found by a search that began in PBEsol, and a hydrogen-like model with a calculated band mass of 0.5 free-electron masses binds it by roughly 0.061 eV.", "At a charge of −1, it has 3 Ga at 2.04 Å and 1 Cd at 2.24 Å, where P had 3 Ga at 2.39 Å and 1 Cd at 2.52 Å.", "These energies put the crystal 39 meV per atom above its competing phases of other formulas, so it is taken as level with them, which narrows the chemical potentials' range or fixes them.", "With the Fermi level at the valence-band top, the formation energy is 3.93 eV at a charge of +1. By these runs that charge is never stable, and in a larger cell the defect may not keep it."]}, "run_times": {"this_property": ["Our DFT code, r²SCAN single point (4 atoms, 108 k-points): 5 s on 4 vCPUs (AMD EPYC).", "Our DFT code, HSE06 single point (4 atoms, 108 k-points): 11 s on 16 vCPUs (AMD EPYC).", "Our DFT code, r²SCAN single point with band energies (4 atoms, 256 k-points, bands at 4 k-points): 8 s on 4 vCPUs (AMD EPYC).", "Our DFT code, r²SCAN DFPT Γ-point phonons, permittivity and Born charges with their ground state (4 atoms, 196 k-points, 784-point k-mesh for the density and further k-points of its own for the field's response): 95 s on 4 vCPUs (AMD EPYC).", "pydefect, finite-size charge corrections, 10 runs: 2 to 3 s each on 4 vCPUs, summing to 22 s.", "Its runs, timed or not, include those on the perfect crystal, and any on an element, but not those behind its hull of competing phases."]}}